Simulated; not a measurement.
{"formula": "NpFe2Si2", "space_group": "I4/mmm", "property": "plasma frequency and Fermi velocity", "method": {"name": "r²SCAN", "program": "The DFT code and BoltzTraP2 26.3.1", "known_error": "In our tests on 28 metals, its plasma frequencies missed the measured ones by 13% in the median and were mostly too high, most of all in the magnets Fe and FeSn, at 1.7 and 2.6 times the measured."}, "notes": ["BoltzTraP2 interpolated the bands from 391 irreducible k-points. The sums over the Fermi surface are at 300 K, without spin–orbit coupling, averaged over magnetic domains. The plasma frequency is Drude's, unscreened. All electrons are taken to have one mean free path λ, which isn't calculated. Correlations that make electrons heavier are left out.", "In reality an actinide's 5f bands are much changed by spin–orbit coupling and by correlation, which are left out, so these figures are only a rough guide wherever those bands reach the Fermi level.", "These are the figures of the magnetic order that is given, and can change much with that order.", "The remaining notes are on the crystal's structure and ground state.", "A partly filled 5f shell has several states in r²SCAN, and a calculation can end in one that is up to 0.1 eV per atom above the lowest, with another gap and another ranking of the magnetic orders. In our tests, r²SCAN's volumes for metals with moments on uranium, plutonium or americium ran from 6% too small to 15% too large.", "The ground state's moments on neptunium are the spins alone, without the orbital moments that spin–orbit coupling brings. The real moments on neptunium, and their order, may be quite different, and in many such metals they vanish.", "DFT can miss strong correlation in the 5f bands of neptunium, so the real states at the Fermi level may be quite different.", "r²SCAN can give a metal moments that are too large, or that the real one lacks, and can choose the wrong order."], "caution": "The crystal's structure or ground state is in some doubt; see the notes after the results.", "structure": {"cell": {"a": 4.006, "c": 9.79}, "sites": [["Np", "2a", 0, 0, 0], ["Fe", "4d", 0, 0.5, 0.25], ["Si", "4e", 0, 0, 0.3745]], "relaxed_in": "r²SCAN", "starting_structure": "a calculated one from the Materials Project"}, "values": {"plasma_frequency_eV": 2.26, "rms_fermi_velocity_1e5_m_per_s": 2.68, "resistivity_times_mean_free_path_1e-16_ohm_m2": 26.8, "lowest_plasma_frequency_eV": 2.18, "highest_plasma_frequency_eV": 2.4, "resistivity_times_mean_free_path_along_best_axis_1e-16_ohm_m2": 23.0, "resistivity_times_mean_free_path_along_worst_axis_1e-16_ohm_m2": 29.1}, "ground_state": {"method": "r²SCAN", "program": "dft", "energy_above_hull_meV_per_atom": 0, "magnetic_order": "antiferromagnetic"}, "notes_on_the_results": {"notes": ["The plasma frequency is 2.18 eV in the ab plane and 2.40 along c, with a root mean square of 2.26. On their own k-mesh, these sums have 0.43 states per eV and atom at the Fermi level.", "The resistivity times λ is 29.1 × 10⁻¹⁶ Ω m² in the ab plane and 23.0 along c, with a harmonic mean of 26.8.", "The remaining notes are on the crystal's structure and ground state.", "In its magnetic order, a distortion strains the crystal by up to 1.3% and shifts atoms by up to 0.02 Å, which is averaged out in the structure that is given.", "Spin–orbit coupling takes the ground state's density of states at the Fermi level from 0.44 to 0.54 per eV per atom."]}, "run_times": {"this_property": ["r²SCAN single point with band energies, 3 runs (10 atoms, 576 k-points, spin-polarised): from 86 s (bands at 136 k-points) to 1.8 min (bands at 320 k-points) on 16 vCPUs (AMD EPYC), summing to 4.9 min.", "BoltzTraP2, band interpolation and Boltzmann transport, 2 runs (10 atoms, 14 bands): 6 s (391 irreducible k-points) and 7 s (136 irreducible k-points) on 4 vCPUs (AMD EPYC).", "Together these used 80 vCPU-minutes."]}}